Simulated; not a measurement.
{"formula": "SrBi2O6", "space_group": "P6_3/mcm", "property": "surface energy and band edges", "of": {"face": "(1 0 -1 0)", "termination": "half a plane of SrO2, with Bi at 1.60 Å beneath it as cut"}, "method": {"name": "r²SCAN on a slab, with HSE06 for the band edges that are marked so", "program": "dft", "known_error": "In our tests on ten faces, ionisation energies were on average 0.4 eV off in HSE06 and 0.8 in r²SCAN, and up to 1.1 and 1.7 too low (MgO), and seven faces' affinities 0.3 and 0.4 eV off on average, and up to 0.9 and 1.2; the surface energy is untested."}, "notes": ["The band edges are the crystal's own, and leave out the face's states in the gap.", "The cut leaves half of one plane on each side, and a face that ends in a whole plane can have very different values.", "The cut breaks 6.6 Bi–O (2.11 Å) and 6.6 Sr–O (2.58 Å) bonds per nm², for the two new faces together.", "The slab is bare and stoichiometric. A learned potential (PET-OMat) chose its cut and starting positions, from which r²SCAN relaxed it, with its middle held. A reconstruction may have been missed.", "The remaining notes are on the crystal's structure and ground state.", "The gap in r²SCAN is typically 20 to 30% too narrow, by our tests."], "caution": "Some of these results are doubtful; see the notes after them.", "structure": {"cell": {"a": 5.547, "c": 10.947}, "sites": [["Sr", "2a", 0, 0, 0.25], ["Bi", "4d", "1/3", "2/3", 0], ["O", "12k", 0.3694, 0, 0.1068]], "relaxed_in": "r²SCAN", "starting_structure": "a guess, made by putting other elements into another crystal's structure, and relaxing or resizing it with learned potentials", "slab": {"atoms": 90, "thickness_A": 24.0, "surface_cell": {"a": 5.55, "b": 10.95, "gamma": 90.0}}}, "values": {"surface_energy_J_per_m2": 1.02, "ionisation_energy_eV": 7.54, "electron_affinity_eV": 5.88, "ionisation_energy_hse06_eV": 8.31, "electron_affinity_hse06_eV": 5.71, "gap_at_face_eV": 1.28, "filled_surface_states_above_valence_top_eV": 0.37, "tensile_surface_stress_averaged_over_directions_N_per_m": -0.6, "outer_atoms_move_out_from_slab_middle_A": {"O": 0.04, "Sr": -0.7}}, "ground_state": {"method": "r²SCAN", "program": "dft", "energy_above_hull_meV_per_atom": 31, "magnetic_order": "none"}, "notes_on_the_results": {"notes": ["Relaxing moves Sr atoms by up to 1.0 Å, so the values are of a face that has rearranged, and may no longer end as it was cut.", "The values leave out spin–orbit coupling, which takes the crystal's gap from 1.65 to 1.68 eV, and can move both band edges.", "Another cut of this face, which the learned potential puts about as low or lower, wasn't calculated to the end or failed a check.", "The remaining notes are on the crystal's structure and ground state.", "Another structure of this formula, a measured one (COD 1544910) in space group P-31m, lies 10 meV per atom below the crystal."]}, "run_times": {"this_property": ["The learned potential PET-OMat, first guess at the structure, which DFT may not use (18 atoms): 6 s on 4 vCPUs (AMD EPYC).", "The learned potential PET-OMat, screening and relaxations of candidate slabs, 3 runs (at most 128 atoms): from 79 s (1 face) to 9.1 min (13 faces) on 16 vCPUs (AMD EPYC), summing to 12 min.", "r²SCAN relaxation in a fixed cell, 6 runs (6 k-points, cell with vacuum): from 22 s (36 atoms, 5 steps) to 49 s (90 atoms, 5 steps) on 16 vCPUs (AMD EPYC), summing to 3.4 min.", "r²SCAN single point, 9 runs: from 14 s (54 atoms, 6 k-points, cell with vacuum) to 2.9 min (90 atoms, 50 k-points, cell with vacuum) on 16 vCPUs (AMD EPYC), summing to 7.7 min.", "r²SCAN single point, 6 runs: from 16 s (18 atoms, 56 k-points) to 53 s (36 atoms, 12 k-points, cell with vacuum) on 4 vCPUs (AMD EPYC), summing to 2.8 min.", "r²SCAN single point with band energies, 3 runs (bands at 18 k-points, cell with vacuum): from 80 s (72 atoms, 12 k-points) to 98 s (90 atoms, 8 k-points) on 16 vCPUs (AMD EPYC), summing to 4.4 min.", "r²SCAN single point with band energies, 2 runs (18 atoms, bands at 1 k-point): 8 s (48 k-points) and 8 s (32 k-points) on 4 vCPUs (AMD EPYC).", "HSE06 single point with band energies (18 atoms, 48 k-points, bands at 1 k-point): 18 s on 16 vCPUs (AMD EPYC).", "HSE06 single point, 3 runs (cell with vacuum): from 68 s (36 atoms, 6 k-points) to 1.9 min (54 atoms, 6 k-points) on 16 vCPUs (AMD EPYC), summing to 4.2 min.", "Together these used 8.7 vCPU-hours.", "These runs were for 4 cuts of its faces together."]}}